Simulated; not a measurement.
{"material": "amorphous Nb₀.₈Ho₀.₂O₂.₃ on GaN", "family": "amorphous insulators on GaN and silicon carbide", "design": {"channel": "GaN", "host": "Nb", "guest": "Ho", "share": 0.2, "nitrogen": 0}, "what": "one cell of amorphous Nb₀.₈Ho₀.₂O₂.₃", "formula": "Ho6Nb24O69", "method": "Quenched from the melt with the learned potential PET-MAD, which also gave the vibrations, and relaxed with its cell in r²SCAN (our DFT code). The gap with vibrations is from one snapshot, so its difference from the gap at rest is noisy. A gap is at Γ. It passes over one filled level for every 20 anions, and up to as many empty ones that are spread over fewer than ten atoms. The number of empty levels that are passed over is 1 in r²SCAN, 1 in HSE06, and in dielectric-dependent PBE0 1 at rest and 2 in the snapshot. So those four gaps may not all end on the same level. With 1 empty level passed over in each, and the same filled ones, the gaps would be 3.58, 4.62, 5.44 and 5.04 eV. Our DFT code is version 0.2.0, and VASP is version 6.6.1, in our patched build r10. PET-MAD gives forces in two ways, as the gradient of its energy and by a quicker direct prediction, which needn't agree with it. This cell was quenched with the gradient, and the glasses in the method's own check against measurements with the direct forces. The optical permittivity is from r²SCAN in VASP.", "check_against_measurements": {"summary": "Barriers for holes were compared with 18 photoemission values from three groups, mostly of simple oxides on GaN. A change of insulator within one group's values was 0.63 eV off, against 1.03 eV for predicting no change, but among the metal oxides alone it was hardly better than predicting no change. Barriers for electrons failed the same check (1.6 eV off, no better than no change), and oxynitrides, the interface's own dipole and the other properties are unchecked.", "properties": {"barrier for holes": {"bar": "missed, with an error in a change of 0.63 eV, where 0.5 was allowed and predicting no change gives 1.03", "least_change_taken_as_resolved": "0.65 eV"}}, "failed": {"barrier for electrons": "an error in a change of 1.63 eV, against a bar of 0.50 and 1.60 for predicting no change"}}, "known_limit": "Against 12 measured cases on GaN and SiC, ten of this method's conduction edges were within about 0.8 eV, as often high as low. MgO's was about 3 eV too low, and that of an oxide of Al and Ti 1.5 eV too high. So a change in the barrier for electrons between insulators was no better than predicting none. Where our DFT code holds a lanthanide's 4f shell in the core, it uses pslibrary's PAW files with an added f projector. That projector was set by agreement with VASP, so a repeat in VASP isn't wholly independent.", "caveats": ["The learned potential treated Ho as Y. DFT has Ho with its 4f shell in the core, so the edges leave out any 4f levels.", "By our own rule, a cell is partly crystallised if its cations' strongest Bragg peak is over half a perfect crystal's. Glassy ones have 0.15 to 0.4 of it, and some lie between.", "The hybrid's gaps of these glasses can miss those of real films by about 2 eV either way. Silica's is 9.9 eV against a measured 8.9 (Afanas'ev and Stesmans, 2000), and MgO's barriers on GaN are 2.3 eV for holes and 0.1 for electrons, against a measured 1.2 and 2.8 (Supardan and colleagues, 2019)."], "quench_ps": 14.7, "partly_crystallised": false, "density_g_cm3": 4.53, "optical_permittivity_zz": 3.896, "gap_ev": {"r2scan": 3.577, "hse06": 4.617, "dielectric_dependent_pbe0": 5.443, "dielectric_dependent_pbe0_with_vibrations": 5.126}, "cations": {"Ho": {"anions_around": 6.5, "median_bond_angstrom": 2.274}, "Nb": {"anions_around": 5.333, "median_bond_angstrom": 1.954}}, "largest_force_left_ev_angstrom": 0.053, "structure_from_learned_potential": {"lattice_angstrom": [[11.699, 0.0, 0.0], [0.0, 11.699, 0.0], [0.0, 0.0, 11.699]], "sites_fractional": [["Ho", 0.9646, 0.565, 0.0357], ["Nb", 0.3832, 0.7994, 0.2626], ["Ho", 0.7059, 0.6858, 0.4365], ["Nb", 0.1178, 0.8962, 0.3822], ["Nb", 0.3668, 0.3895, 0.3502], ["O", 0.5116, 0.8846, 0.2751], ["O", 0.3946, 0.145, 0.0606], ["Nb", 0.5571, 0.8783, 0.5824], ["O", 0.0161, 0.1895, 0.5122], ["O", 0.2435, 0.9693, 0.9706], ["O", 0.6453, 0.8565, 0.7073], ["O", 0.654, 0.9002, 0.4618], ["O", 0.5091, 0.3469, 0.4233], ["Nb", 0.939, 0.731, 0.2871], ["O", 0.2883, 0.4425, 0.7674], ["O", 0.4774, 0.3649, 0.0389], ["O", 0.7739, 0.938, 0.1015], ["O", 0.0417, 0.5896, 0.6871], ["O", 0.3627, 0.713, 0.3919], ["O", 0.8275, 0.9584, 0.6151], ["O", 0.4341, 0.4892, 0.2314], ["O", 0.8718, 0.4421, 0.6102], ["Ho", 0.6793, 0.039, 0.9694], ["O", 0.8317, 0.1207, 0.8899], ["Nb", 0.5321, 0.439, 0.5555], ["O", 0.8672, 0.7162, 0.1265], ["Nb", 0.6475, 0.3889, 0.964], ["Nb", 0.3842, 0.3837, 0.8812], ["O", 0.7577, 0.3553, 0.8432], ["O", 0.0686, 0.7468, 0.3997], ["O", 0.6831, 0.5847, 0.277], ["O", 0.4094, 0.2589, 0.2535], ["O", 0.2532, 0.3161, 0.9628], ["O", 0.8837, 0.6288, 0.4112], ["O", 0.5476, 0.723, 0.5289], ["Nb", 0.518, 0.2252, 0.1423], ["Nb", 0.7439, 0.4591, 0.2079], ["O", 0.178, 0.9332, 0.7076], ["O", 0.4683, 0.5589, 0.653], ["O", 0.3678, 0.0422, 0.7603], ["Nb", 0.5006, 0.1508, 0.7069], ["O", 0.0193, 0.5955, 0.2183], ["O", 0.796, 0.4587, 0.047], ["O", 0.0881, 0.4904, 0.9007], ["Nb", 0.3828, 0.6602, 0.5587], ["Nb", 0.0624, 0.4458, 0.2971], ["Nb", 0.2913, 0.9744, 0.6162], ["O", 0.2196, 0.4608, 0.2866], ["Nb", 0.8251, 0.8313, 0.7113], ["O", 0.4819, 0.0364, 0.5839], ["O", 0.8419, 0.1826, 0.6478], ["Nb", 0.3749, 0.0536, 0.9311], ["O", 0.0483, 0.4039, 0.1066], ["O", 0.1502, 0.0663, 0.3154], ["O", 0.4192, 0.2198, 0.8447], ["O", 0.0732, 0.2853, 0.312], ["O", 0.0483, 0.4871, 0.4513], ["Nb", 0.452, 0.5535, 0.0906], ["Nb", 0.8812, 0.84, 0.0165], ["O", 0.6227, 0.1027, 0.7793], ["O", 0.6608, 0.5081, 0.5157], ["O", 0.8755, 0.4204, 0.2781], ["O", 0.5339, 0.2952, 0.6449], ["O", 0.0185, 0.8766, 0.2355], ["O", 0.7873, 0.8589, 0.8837], ["Ho", 0.1309, 0.0056, 0.1284], ["O", 0.6403, 0.3377, 0.1938], ["Nb", 0.1712, 0.565, 0.782], ["O", 0.8024, 0.8102, 0.3196], ["O", 0.2494, 0.8999, 0.4701], ["O", 0.2475, 0.881, 0.2357], ["O", 0.25, 0.6357, 0.6318], ["O", 0.3934, 0.5105, 0.4675], ["O", 0.4135, 0.7074, 0.131], ["O", 0.8019, 0.0845, 0.3989], ["O", 0.2125, 0.694, 0.8535], ["O", 0.005, 0.2802, 0.8504], ["O", 0.0072, 0.9388, 0.0021], ["Nb", 0.8906, 0.0785, 0.5233], ["Ho", 0.1151, 0.8501, 0.8643], ["Ho", 0.6926, 0.9639, 0.283], ["O", 0.5427, 0.4259, 0.8458], ["O", 0.6356, 0.2306, 0.9935], ["O", 0.8247, 0.6983, 0.6177], ["O", 0.3914, 0.8295, 0.6194], ["O", 0.6023, 0.5429, 0.0426], ["O", 0.0909, 0.1728, 0.0574], ["O", 0.0102, 0.9682, 0.4753], ["Nb", 0.1468, 0.1871, 0.4227], ["Nb", 0.0974, 0.3109, 0.9875], ["O", 0.2638, 0.2998, 0.4375], ["Nb", 0.9425, 0.5604, 0.5608], ["O", 0.6038, 0.0939, 0.1672], ["Nb", 0.8586, 0.2386, 0.7972], ["O", 0.2383, 0.1088, 0.5468], ["O", 0.9731, 0.8401, 0.7455], ["O", 0.3531, 0.5274, 0.9687], ["O", 0.5012, 0.9702, 0.9503], ["O", 0.9821, 0.7254, 0.9426]]}, "structure_after_r2scan": {"lattice_angstrom": [[11.745, -0.003, -0.065], [-0.003, 11.648, 0.061], [-0.065, 0.061, 11.586]], "sites_fractional": [["Ho", 0.9656, 0.5644, 0.0384], ["Nb", 0.3825, 0.8009, 0.2626], ["Ho", 0.7048, 0.6886, 0.4368], ["Nb", 0.1155, 0.8947, 0.3838], ["Nb", 0.3699, 0.3891, 0.3512], ["O", 0.509, 0.888, 0.2776], ["O", 0.3966, 0.1459, 0.0581], ["Nb", 0.5574, 0.8762, 0.5828], ["O", 0.0153, 0.1914, 0.5153], ["O", 0.243, 0.9671, 0.9733], ["O", 0.6465, 0.8531, 0.7094], ["O", 0.6542, 0.8961, 0.4612], ["O", 0.5172, 0.3515, 0.4204], ["Nb", 0.9372, 0.7286, 0.29], ["O", 0.2856, 0.4411, 0.7654], ["O", 0.4762, 0.3668, 0.0362], ["O", 0.7752, 0.9379, 0.1043], ["O", 0.0435, 0.5961, 0.6865], ["O", 0.3622, 0.7097, 0.391], ["O", 0.8276, 0.9568, 0.6109], ["O", 0.4224, 0.4872, 0.2252], ["O", 0.8757, 0.4389, 0.6235], ["Ho", 0.6786, 0.0396, 0.9713], ["O", 0.8284, 0.1225, 0.8889], ["Nb", 0.5389, 0.4386, 0.5572], ["O", 0.862, 0.7096, 0.1283], ["Nb", 0.649, 0.3879, 0.9644], ["Nb", 0.3858, 0.3821, 0.8775], ["O", 0.7574, 0.353, 0.8425], ["O", 0.0626, 0.747, 0.4094], ["O", 0.6709, 0.5914, 0.2791], ["O", 0.4202, 0.257, 0.2558], ["O", 0.2567, 0.3228, 0.9659], ["O", 0.8792, 0.6263, 0.4114], ["O", 0.5473, 0.7202, 0.5302], ["Nb", 0.5188, 0.2252, 0.1386], ["Nb", 0.7371, 0.476, 0.1972], ["O", 0.1791, 0.9248, 0.7086], ["O", 0.4711, 0.5557, 0.655], ["O", 0.3696, 0.0371, 0.7607], ["Nb", 0.5009, 0.1476, 0.705], ["O", 0.0272, 0.6018, 0.2187], ["O", 0.7967, 0.4682, 0.0355], ["O", 0.0889, 0.4913, 0.902], ["Nb", 0.3846, 0.6578, 0.5592], ["Nb", 0.062, 0.4471, 0.2977], ["Nb", 0.2905, 0.9698, 0.6172], ["O", 0.217, 0.4614, 0.2948], ["Nb", 0.824, 0.8301, 0.7112], ["O", 0.4816, 0.0339, 0.5816], ["O", 0.8377, 0.1823, 0.6453], ["Nb", 0.3749, 0.0492, 0.9313], ["O", 0.0507, 0.4046, 0.1095], ["O", 0.1478, 0.0657, 0.313], ["O", 0.417, 0.2185, 0.8397], ["O", 0.0688, 0.2853, 0.3139], ["O", 0.0411, 0.4837, 0.454], ["Nb", 0.4516, 0.5563, 0.0861], ["Nb", 0.8799, 0.839, 0.02], ["O", 0.6194, 0.0941, 0.7808], ["O", 0.6661, 0.5107, 0.5197], ["O", 0.8717, 0.4396, 0.264], ["O", 0.5396, 0.2928, 0.6452], ["O", 0.0175, 0.8738, 0.2364], ["O", 0.7867, 0.8572, 0.8865], ["Ho", 0.1309, 0.0043, 0.1281], ["O", 0.6457, 0.3448, 0.1748], ["Nb", 0.1723, 0.5673, 0.7832], ["O", 0.8015, 0.8104, 0.3185], ["O", 0.2516, 0.899, 0.467], ["O", 0.2446, 0.879, 0.2346], ["O", 0.2532, 0.6343, 0.634], ["O", 0.3937, 0.5051, 0.4708], ["O", 0.4154, 0.7091, 0.1317], ["O", 0.8, 0.0852, 0.3944], ["O", 0.2107, 0.696, 0.857], ["O", 0.0058, 0.2798, 0.8525], ["O", 0.0055, 0.9395, 0.0045], ["Nb", 0.8885, 0.0813, 0.5217], ["Ho", 0.1125, 0.8501, 0.869], ["Ho", 0.6923, 0.9642, 0.2831], ["O", 0.5444, 0.428, 0.845], ["O", 0.6317, 0.2279, 0.9861], ["O", 0.8252, 0.6973, 0.618], ["O", 0.3936, 0.8265, 0.6206], ["O", 0.6046, 0.5435, 0.049], ["O", 0.0986, 0.1743, 0.0586], ["O", 0.0115, 0.9725, 0.4744], ["Nb", 0.1441, 0.1837, 0.4232], ["Nb", 0.1009, 0.3139, 0.9884], ["O", 0.2676, 0.2905, 0.4299], ["Nb", 0.9405, 0.5579, 0.5649], ["O", 0.6082, 0.0944, 0.1638], ["Nb", 0.8595, 0.2407, 0.7953], ["O", 0.2356, 0.1063, 0.5507], ["O", 0.9701, 0.8433, 0.75], ["O", 0.3596, 0.5342, 0.9583], ["O", 0.5008, 0.9667, 0.956], ["O", 0.9839, 0.7266, 0.948]]}, "run_times": ["r²SCAN and HSE06 on the channel's crystal in our DFT code (4 atoms): 11 s on 16 vCPUs (Intel Xeon).", "melt and quench of the insulator on the channel with PET-MAD, 10 runs (276 atoms): 977 to 2,527 s each on 16 vCPUs (AMD EPYC).", "r²SCAN relaxation of the stack in our DFT code, 10 runs (366 atoms): 427 to 1,225 s each on 16 vCPUs (AMD EPYC, Intel Xeon).", "melt, quench and vibrations of the glass with PET-MAD, on its energy's gradient, 6 runs (99 atoms): 2,725 to 3,646 s each on 4 vCPUs (AMD EPYC).", "r²SCAN relaxation of the glass in our DFT code, 6 runs (99 atoms): 156 to 607 s each on 16 vCPUs (AMD EPYC, Intel Xeon).", "levels of the glass in our DFT code, once with HSE06 and twice with dielectric-dependent PBE0, 6 runs (99 atoms): 258 to 569 s each on 16 vCPUs (AMD EPYC, Intel Xeon)."]}